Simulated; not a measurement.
{"series": "Responses to fields and strains: GaN with n Sr on cation sites and n Zr on cation sites, in a cell of 48 formula units, stress-free", "what_changes": "the number n", "about": "These values are gathered from the members' own records, and the series may have further members that aren't given here. A pair of members is compared in the methods that have both. The methods disagree on it if two put it in opposite orders, each by more than any stated margin, and it's otherwise too close to tell if one is within that margin. Signs are counted likewise. A percentage is null where the mean size is within the margin. Agreement between methods doesn't show that they're right.", "quantities": [{"quantity": "the wurtzite phase's static permittivity along c", "methods_and_checks": ["DFT, for one domain at 0 K, from structures that the learned potential PET-MAD proposed. Each functional has its own relaxations. Against measurements, the static permittivity of stress-free cells in r²SCAN+rVV10 had errors of +0 to +1% (2 values) in GaN."], "members": [{"member": "n = 0 (Ga48N48)", "r²SCAN+rVV10": 10.54, "r²SCAN": 10.63, "PBEsol": 11.19, "LDA": 10.7, "HSE06": 10.28}, {"member": "n = 2 (Ga44Sr2Zr2N48)", "r²SCAN+rVV10": 11.73, "r²SCAN": 11.82, "PBEsol": 12.45, "LDA": 11.97, "HSE06": 11.42}, {"member": "n = 4 (Ga40Sr4Zr4N48)", "r²SCAN+rVV10": 12.87, "r²SCAN": 13.01, "PBEsol": 13.75, "LDA": 13.23, "HSE06": 12.57}, {"member": "n = 6 (Ga36Sr6Zr6N48)", "r²SCAN+rVV10": 13.48, "r²SCAN": 13.61, "PBEsol": 14.34, "LDA": 13.88, "HSE06": 13.14}, {"member": "n = 8 (Ga32Sr8Zr8N48)", "note": "No value in r²SCAN+rVV10. It had 1 of its 24 columns turn over."}, {"member": "n = 12 (Ga24Sr12Zr12N48)", "r²SCAN+rVV10": 17.87, "r²SCAN": 17.97, "PBEsol": 19.41, "LDA": 18.68, "HSE06": 17.24}], "agreement": {"margin": 0.05, "all methods": {"on_each_member's_sign": {"agree": 5, "disagree": 0}, "on_each_pair's_order": {"agree": 10, "disagree": 0}}, "r²SCAN against r²SCAN+rVV10": {"on_each_member's_sign": {"agree": 5, "disagree": 0}, "on_each_pair's_order": {"agree": 10, "disagree": 0}, "mean_difference": 0.11, "mean_absolute_difference_as_percent_of_the_mean_size": 0.8, "mean_absolute_difference_in_changes_between_members_as_percent_of_their_mean_size": 0.9}, "PBEsol against r²SCAN+rVV10": {"on_each_member's_sign": {"agree": 5, "disagree": 0}, "on_each_pair's_order": {"agree": 10, "disagree": 0}, "mean_difference": 0.93, "mean_absolute_difference_as_percent_of_the_mean_size": 7.0, "mean_absolute_difference_in_changes_between_members_as_percent_of_their_mean_size": 11.8}, "LDA against r²SCAN+rVV10": {"on_each_member's_sign": {"agree": 5, "disagree": 0}, "on_each_pair's_order": {"agree": 10, "disagree": 0}, "mean_difference": 0.394, "mean_absolute_difference_as_percent_of_the_mean_size": 3.0, "mean_absolute_difference_in_changes_between_members_as_percent_of_their_mean_size": 8.9}, "HSE06 against r²SCAN+rVV10": {"on_each_member's_sign": {"agree": 5, "disagree": 0}, "on_each_pair's_order": {"agree": 10, "disagree": 0}, "mean_difference": -0.368, "mean_absolute_difference_as_percent_of_the_mean_size": 2.8, "mean_absolute_difference_in_changes_between_members_as_percent_of_their_mean_size": 4.8}}}, {"quantity": "the wurtzite phase's e33, in C/m²", "methods_and_checks": ["DFT, for one domain at 0 K, from structures that the learned potential PET-MAD proposed. Each functional has its own relaxations. This quantity wasn't checked against measurements in GaN."], "members": [{"member": "n = 0 (Ga48N48)", "r²SCAN+rVV10": 0.79, "r²SCAN": 0.73, "PBEsol": 0.75, "LDA": 0.81, "HSE06": 0.77}, {"member": "n = 2 (Ga44Sr2Zr2N48)", "r²SCAN+rVV10": 0.98, "r²SCAN": 0.91, "PBEsol": 0.95, "LDA": 1.03, "HSE06": 0.96}, {"member": "n = 4 (Ga40Sr4Zr4N48)", "r²SCAN+rVV10": 0.92, "r²SCAN": 0.86, "PBEsol": 0.92, "LDA": 0.98, "HSE06": 0.9}, {"member": "n = 6 (Ga36Sr6Zr6N48)", "r²SCAN+rVV10": 0.97, "r²SCAN": 0.9, "PBEsol": 0.98, "LDA": 1.06, "HSE06": 0.94}, {"member": "n = 8 (Ga32Sr8Zr8N48)", "note": "No value in r²SCAN+rVV10. It had 1 of its 24 columns turn over."}, {"member": "n = 12 (Ga24Sr12Zr12N48)", "r²SCAN+rVV10": 1.61, "r²SCAN": 1.63, "PBEsol": 1.9, "LDA": 1.84, "HSE06": 1.77}], "agreement": {"margin": 0.015, "all methods": {"on_each_member's_sign": {"agree": 5, "disagree": 0}, "on_each_pair's_order": {"agree": 9, "disagree": 1}}, "r²SCAN against r²SCAN+rVV10": {"on_each_member's_sign": {"agree": 5, "disagree": 0}, "on_each_pair's_order": {"agree": 9, "disagree": 0, "too_close_to_tell": 1}, "mean_difference": -0.048, "mean_absolute_difference_as_percent_of_the_mean_size": 5.3, "mean_absolute_difference_in_changes_between_members_as_percent_of_their_mean_size": 11.2}, "PBEsol against r²SCAN+rVV10": {"on_each_member's_sign": {"agree": 5, "disagree": 0}, "on_each_pair's_order": {"agree": 9, "disagree": 0, "too_close_to_tell": 1}, "mean_difference": 0.046, "mean_absolute_difference_as_percent_of_the_mean_size": 7.0, "mean_absolute_difference_in_changes_between_members_as_percent_of_their_mean_size": 41.2}, "LDA against r²SCAN+rVV10": {"on_each_member's_sign": {"agree": 5, "disagree": 0}, "on_each_pair's_order": {"agree": 9, "disagree": 0, "too_close_to_tell": 1}, "mean_difference": 0.09, "mean_absolute_difference_as_percent_of_the_mean_size": 8.5, "mean_absolute_difference_in_changes_between_members_as_percent_of_their_mean_size": 27.1}, "HSE06 against r²SCAN+rVV10": {"on_each_member's_sign": {"agree": 5, "disagree": 0}, "on_each_pair's_order": {"agree": 9, "disagree": 0, "too_close_to_tell": 1}, "mean_difference": 0.014, "mean_absolute_difference_as_percent_of_the_mean_size": 4.7, "mean_absolute_difference_in_changes_between_members_as_percent_of_their_mean_size": 22.4}}}, {"quantity": "the wurtzite phase's d33 with its plane clamped, in pm/V", "methods_and_checks": ["DFT, for one domain at 0 K, from structures that the learned potential PET-MAD proposed. Each functional has its own relaxations. This quantity wasn't checked against measurements in GaN."], "members": [{"member": "n = 0 (Ga48N48)", "r²SCAN+rVV10": 1.96, "r²SCAN": 1.82, "PBEsol": 1.96, "LDA": 1.98, "HSE06": 1.92}, {"member": "n = 2 (Ga44Sr2Zr2N48)", "r²SCAN+rVV10": 2.9, "r²SCAN": 2.74, "PBEsol": 3.0, "LDA": 3.02, "HSE06": 2.85}, {"member": "n = 4 (Ga40Sr4Zr4N48)", "r²SCAN+rVV10": 3.13, "r²SCAN": 2.94, "PBEsol": 3.3, "LDA": 3.32, "HSE06": 3.06}, {"member": "n = 6 (Ga36Sr6Zr6N48)", "r²SCAN+rVV10": 3.85, "r²SCAN": 3.6, "PBEsol": 4.09, "LDA": 4.15, "HSE06": 3.73}, {"member": "n = 8 (Ga32Sr8Zr8N48)", "note": "No value in r²SCAN+rVV10. It had 1 of its 24 columns turn over."}, {"member": "n = 12 (Ga24Sr12Zr12N48)", "r²SCAN+rVV10": 10.89, "r²SCAN": 11.06, "PBEsol": 13.15, "LDA": 11.87, "HSE06": 11.57}], "agreement": {"margin": 0.05, "all methods": {"on_each_member's_sign": {"agree": 5, "disagree": 0}, "on_each_pair's_order": {"agree": 10, "disagree": 0}}, "r²SCAN against r²SCAN+rVV10": {"on_each_member's_sign": {"agree": 5, "disagree": 0}, "on_each_pair's_order": {"agree": 10, "disagree": 0}, "mean_difference": -0.114, "mean_absolute_difference_as_percent_of_the_mean_size": 4.0, "mean_absolute_difference_in_changes_between_members_as_percent_of_their_mean_size": 4.7}, "PBEsol against r²SCAN+rVV10": {"on_each_member's_sign": {"agree": 5, "disagree": 0}, "on_each_pair's_order": {"agree": 10, "disagree": 0}, "mean_difference": 0.554, "mean_absolute_difference_as_percent_of_the_mean_size": 12.2, "mean_absolute_difference_in_changes_between_members_as_percent_of_their_mean_size": 24.8}, "LDA against r²SCAN+rVV10": {"on_each_member's_sign": {"agree": 5, "disagree": 0}, "on_each_pair's_order": {"agree": 10, "disagree": 0}, "mean_difference": 0.322, "mean_absolute_difference_as_percent_of_the_mean_size": 7.1, "mean_absolute_difference_in_changes_between_members_as_percent_of_their_mean_size": 11.2}, "HSE06 against r²SCAN+rVV10": {"on_each_member's_sign": {"agree": 5, "disagree": 0}, "on_each_pair's_order": {"agree": 10, "disagree": 0}, "mean_difference": 0.08, "mean_absolute_difference_as_percent_of_the_mean_size": 4.2, "mean_absolute_difference_in_changes_between_members_as_percent_of_their_mean_size": 8.7}}}, {"quantity": "the wurtzite phase's thickness coupling kt², in %", "methods_and_checks": ["DFT, for one domain at 0 K, from structures that the learned potential PET-MAD proposed. Each functional has its own relaxations. This quantity wasn't checked against measurements in GaN."], "members": [{"member": "n = 0 (Ga48N48)", "r²SCAN+rVV10": 1.6, "r²SCAN": 1.4, "PBEsol": 1.5, "LDA": 1.7, "HSE06": 1.6}, {"member": "n = 2 (Ga44Sr2Zr2N48)", "r²SCAN+rVV10": 2.7, "r²SCAN": 2.3, "PBEsol": 2.5, "LDA": 2.8, "HSE06": 2.6}, {"member": "n = 4 (Ga40Sr4Zr4N48)", "r²SCAN+rVV10": 2.5, "r²SCAN": 2.1, "PBEsol": 2.4, "LDA": 2.7, "HSE06": 2.4}, {"member": "n = 6 (Ga36Sr6Zr6N48)", "r²SCAN+rVV10": 3.0, "r²SCAN": 2.6, "PBEsol": 3.1, "LDA": 3.4, "HSE06": 2.9}, {"member": "n = 8 (Ga32Sr8Zr8N48)", "note": "No value in r²SCAN+rVV10. It had 1 of its 24 columns turn over."}, {"member": "n = 12 (Ga24Sr12Zr12N48)", "r²SCAN+rVV10": 10.0, "r²SCAN": 10.2, "PBEsol": 12.7, "LDA": 11.7, "HSE06": 11.8}], "agreement": {"margin": 0.15, "all methods": {"on_each_member's_sign": {"agree": 5, "disagree": 0}, "on_each_pair's_order": {"agree": 9, "disagree": 0, "too_close_to_tell": 1}}, "r²SCAN against r²SCAN+rVV10": {"on_each_member's_sign": {"agree": 5, "disagree": 0}, "on_each_pair's_order": {"agree": 10, "disagree": 0}, "mean_difference": -0.24, "mean_absolute_difference_as_percent_of_the_mean_size": 8.1, "mean_absolute_difference_in_changes_between_members_as_percent_of_their_mean_size": 8.1}, "PBEsol against r²SCAN+rVV10": {"on_each_member's_sign": {"agree": 5, "disagree": 0}, "on_each_pair's_order": {"agree": 9, "disagree": 0, "too_close_to_tell": 1}, "mean_difference": 0.48, "mean_absolute_difference_as_percent_of_the_mean_size": 16.2, "mean_absolute_difference_in_changes_between_members_as_percent_of_their_mean_size": 34.7}, "LDA against r²SCAN+rVV10": {"on_each_member's_sign": {"agree": 5, "disagree": 0}, "on_each_pair's_order": {"agree": 9, "disagree": 0, "too_close_to_tell": 1}, "mean_difference": 0.5, "mean_absolute_difference_as_percent_of_the_mean_size": 12.6, "mean_absolute_difference_in_changes_between_members_as_percent_of_their_mean_size": 20.2}, "HSE06 against r²SCAN+rVV10": {"on_each_member's_sign": {"agree": 5, "disagree": 0}, "on_each_pair's_order": {"agree": 10, "disagree": 0}, "mean_difference": 0.3, "mean_absolute_difference_as_percent_of_the_mean_size": 10.6, "mean_absolute_difference_in_changes_between_members_as_percent_of_their_mean_size": 22.5}}}, {"quantity": "the wurtzite phase's C33, in GPa", "methods_and_checks": ["DFT, for one domain at 0 K, from structures that the learned potential PET-MAD proposed. Each functional has its own relaxations. Against measurements, the stiffness of stress-free cells in r²SCAN+rVV10 had errors of −2 to +5% (5 values) in GaN."], "members": [{"member": "n = 0 (Ga48N48)", "r²SCAN+rVV10": 404.0, "r²SCAN": 399.0, "PBEsol": 382.0, "LDA": 409.0, "HSE06": 401.0}, {"member": "n = 2 (Ga44Sr2Zr2N48)", "r²SCAN+rVV10": 337.0, "r²SCAN": 334.0, "PBEsol": 318.0, "LDA": 339.0, "HSE06": 336.0}, {"member": "n = 4 (Ga40Sr4Zr4N48)", "r²SCAN+rVV10": 294.0, "r²SCAN": 291.0, "PBEsol": 277.0, "LDA": 296.0, "HSE06": 294.0}, {"member": "n = 6 (Ga36Sr6Zr6N48)", "r²SCAN+rVV10": 253.0, "r²SCAN": 250.0, "PBEsol": 239.0, "LDA": 255.0, "HSE06": 253.0}, {"member": "n = 8 (Ga32Sr8Zr8N48)", "note": "No value in r²SCAN+rVV10. It had 1 of its 24 columns turn over."}, {"member": "n = 12 (Ga24Sr12Zr12N48)", "r²SCAN+rVV10": 147.0, "r²SCAN": 147.0, "PBEsol": 144.0, "LDA": 155.0, "HSE06": 153.0}], "agreement": {"margin": 1.5, "all methods": {"on_each_member's_sign": {"agree": 5, "disagree": 0}, "on_each_pair's_order": {"agree": 10, "disagree": 0}}, "r²SCAN against r²SCAN+rVV10": {"on_each_member's_sign": {"agree": 5, "disagree": 0}, "on_each_pair's_order": {"agree": 10, "disagree": 0}, "mean_difference": -2.8, "mean_absolute_difference_as_percent_of_the_mean_size": 1.0, "mean_absolute_difference_in_changes_between_members_as_percent_of_their_mean_size": 1.7}, "PBEsol against r²SCAN+rVV10": {"on_each_member's_sign": {"agree": 5, "disagree": 0}, "on_each_pair's_order": {"agree": 10, "disagree": 0}, "mean_difference": -15.0, "mean_absolute_difference_as_percent_of_the_mean_size": 5.2, "mean_absolute_difference_in_changes_between_members_as_percent_of_their_mean_size": 7.2}, "LDA against r²SCAN+rVV10": {"on_each_member's_sign": {"agree": 5, "disagree": 0}, "on_each_pair's_order": {"agree": 10, "disagree": 0}, "mean_difference": 3.8, "mean_absolute_difference_as_percent_of_the_mean_size": 1.3, "mean_absolute_difference_in_changes_between_members_as_percent_of_their_mean_size": 2.5}, "HSE06 against r²SCAN+rVV10": {"on_each_member's_sign": {"agree": 5, "disagree": 0}, "on_each_pair's_order": {"agree": 10, "disagree": 0}, "mean_difference": 0.4, "mean_absolute_difference_as_percent_of_the_mean_size": 0.7, "mean_absolute_difference_in_changes_between_members_as_percent_of_their_mean_size": 3.2}}}]}